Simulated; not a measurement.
{"step": "SiIOC(CH3)(CHC(CH3)(O))* → acac* + SiI*", "abbreviations": {"acac": "acetylacetonate, C5H7O2"}, "face": "CoSi(100)", "about": "Part of a network of reactions for the thermal atomic layer deposition of CoSi on itself. The slab was cut from the crystal at rev-vdW-DF2's lattice (a = 4.419 Å), and is 7.5 Å thick, with its lowest 50% of atoms held and Co and Si outermost. In rev-vdW-DF2 it had the lowest surface energy, by only 1 to 3%, of 29 endings of 6 low-index faces that aren't polar, each in its smallest cell, at chemical potentials midway between those of the film's equilibria with its two neighbouring solids. In rev-vdW-DF2's tests of this slab with Cl, CO and an adatom, a finer k-mesh than the energies' moved an energy of adsorption by up to 0.008 eV (0.5%), a wider cell (where the site was the same) by 0.005 eV (0.3%), and more held layers by 0.01 eV (0.7%), where the percentages are of those energies' mean size. The clean slab has no moment in rev-vdW-DF2, but r²SCAN+rVV10 has a magnetic state that is 20 meV an atom lower, which isn't used.", "method": "Plane-wave PAW DFT in our DFT code. rev-vdW-DF2 made the structures and vibrations, from starts that learned potentials proposed, and r²SCAN+rVV10, optB88-vdW and RPBE are single points on those structures. optB88-vdW is close kin to rev-vdW-DF2, so their agreement shows little, and RPBE has no dispersion, so it binds large fragments too weakly. A star marks what is adsorbed. Each fragment is alone in its cell on a clean face, where a film that grows is crowded and rough. Energies are electronic, with no zero-point energy unless they say so. The slab is Co48Si48, with its lowest 48 atoms held, in a cell of 1.17 nm² by 25 Å, with a dipole correction. Its k-mesh is 2×2 shifted for structures and 3×3 for energies, which are extrapolated from a Gaussian smearing of 0.2 eV. Each energy had a search for lower electronic states. rev-vdW-DF2's also tested for a magnet, and the other methods have spin only where it found one. Wavenumbers are with the slab held still, so by the reduced mass the stretch of a bond to one of its atoms is too low, by up to about half where that atom is much the lighter. Reactants and products are each at their lowest found, and apart, from runs that aren't among those timed here. Atoms count as bonded within 1.22 times the sum of their covalent radii plus 0.1 Å, and hollows of different stacking aren't told apart.", "search": "The learned potential PET-MAD began 18 scans and 40 guesses with the bonds half made, and refined the lowest, which it also tried at 24 other places. Another learned potential climbed from 32 copies of the lowest tops. DFT tried 2 of the lowest paths, and a lower one may exist. Moves between sites and conformers are taken to be faster than the step. One calculator jumped between all these structures, which is the likely cause of any warning on its trajectory's energy.", "known_errors": ["Against 15 barriers of small molecules on Ru, Rh, Ir and NiAl, derived from measurements (three are those of functionals that match molecular beams, one of them RPBE), the mean absolute error was 0.41 eV (46% of the mean size) in rev-vdW-DF2, 0.50 (55%) in r²SCAN+rVV10, 0.35 (39%) in optB88-vdW and 0.16 (18%) in RPBE. On average rev-vdW-DF2 put the 7 from the gas 0.56 eV (77%) too low, the 5 splittings on the surface 0.29 eV (31%) too low and the 3 recombinations 0.28 eV (22%) too high. In rev-vdW-DF2, 29 differences between them of over 0.2 eV (0.87 on average) were 58% off, and 86% had the right sign. So rev-vdW-DF2 missed our pass mark (0.2 eV and 25%, with differences under 50% off and 85% right in sign). RPBE met it. Trends between faces are barely tested. No measured case had a halogen, a precursor or a large ligand, or was on Mo or a silicide.", "A random 162 steps were searched again on PET-MAD alone, about three times as hard and from another seed. In rev-vdW-DF2 its top was over 0.1 eV lower (about 14% of a typical barrier) in 24, and that much higher in 11. Only 10 of the lower ones were converged saddles that lead to the products, and those were at most 0.5 eV lower.", "As a test of the program alone, VASP made r²SCAN+rVV10 single points on the same structures for 1099 steps of smaller fragments without spin. Its barriers differed from our DFT code's by a mean 0.004 eV (0.6% of their mean size), and by at most 0.03."], "outcome": "The top is a saddle that was converged on DFT's forces, with a negative curvature along its mode. DFT relaxations from its two sides gave the structures before and after it. Those could stop at 0.05 eV/Å, so either may be a shelf and no true minimum.", "top_above_the_reactants_eV": {"r²SCAN+rVV10": 1.04, "optB88-vdW": 0.93, "RPBE": 0.77}, "reaction_energy_eV": {"rev-vdW-DF2": 0.27, "r²SCAN+rVV10": 0.32, "optB88-vdW": 0.26, "RPBE": 0.02, "range": "0.30 eV, 138% of their mean size (0.06 eV without RPBE)", "signs": "too near zero to tell"}, "rates": {"about": "By transition-state theory, at kT/h over the highest in free energy of the top and the two sides, with no tunnelling, diffusion or count of equivalent paths. Where two fragments meet, a constant is per site, and is to be multiplied by both coverages. The adsorbate's atoms vibrate harmonically on a rigid slab, with imaginary modes and those under 50 cm⁻¹ raised to that, which understates the entropy of what is loosely bound.", "°C": [200, 300, 400], "forward": {"rev-vdW-DF2_zero_point_change_to_the_top_eV": -0.03, "rev-vdW-DF2_prefactor_over_the_top_at_300_°C_per_s": "7.0e+12", "log10_rate_constant_per_s": {"rev-vdW-DF2": [3.3, 5.0, 6.2], "r²SCAN+rVV10": [2.0, 3.9, 5.3], "optB88-vdW": [3.2, 4.9, 6.1], "RPBE": [4.9, 6.4, 7.4], "range": [2.9, 2.5, 2.1], "range_without_RPBE": [1.3, 1.1, 0.9]}}, "backward": {"rev-vdW-DF2_zero_point_change_to_the_top_eV": 0.0, "rev-vdW-DF2_prefactor_over_the_top_at_300_°C_per_s": "1.5e+12", "log10_rate_constant_per_s": {"rev-vdW-DF2": [5.2, 6.4, 7.3], "r²SCAN+rVV10": [4.5, 5.8, 6.8], "optB88-vdW": [5.0, 6.3, 7.2], "RPBE": [4.3, 5.7, 6.6], "range": [0.9, 0.7, 0.7], "range_without_RPBE": [0.7, 0.6, 0.5]}}}, "in_rev-vdW-DF2": {"apart": {"SiIOC(CH3)(CHC(CH3)(O))*": "C to 1 Co (×2); O to 1 Si; Si to 2 Co and 2 Si; I to 1 Co and 1 Si", "acac*": "O to 1 Si (×2); C to 1 Co (×2)", "SiI*": "Si to 2 Co and 3 Si; I to 1 Co"}, "along_the_path": {"before": {"eV_against_the_top_on_the_structures_mesh": -0.56, "parting_O14–Si15_Å": 1.7, "bonded": "O to 1 Si; C to 1 Co (×2); Si to 2 Co and 2 Si; I to 1 Co"}, "top": {"eV_against_the_top_on_the_structures_mesh": 0.0, "parting_O14–Si15_Å": 2.39, "bonded": "O to 1 Si (×2); C to 1 Co; C to 1 Co and 1 Si; Si to 2 Co and 2 Si; I to 1 Co"}, "after": {"eV_against_the_top_on_the_structures_mesh": -0.01, "parting_O14–Si15_Å": 2.72, "bonded": "O to 1 Si (×2); C to 1 Co; C to 1 Co and 1 Si; Si to 2 Co and 1 Si; I to 1 Co"}}, "at_the_top": {"bonds_to_the_slab_Å": {"O6–Si(s)": [1.87], "C7–Co(s)": [2.02], "C9–Co(s)": [2.13], "C9–Si(s)": [2.4], "O14–Si(s)": [1.8], "Si15–Co(s)": [2.25, 2.26], "Si15–Si(s)": [2.48, 2.92], "I16–Co(s)": [2.65]}, "own_bonds_Å": {"C1–C5": 1.49, "C5–O6": 1.28, "C5–C7": 1.45, "C7–C9": 1.42, "C9–C10": 1.5, "C9–O14": 1.42, "Si15–I16": 2.72}, "bader_charge_e": -1.03, "bader_charges_e": {"C1": 0.01, "C5": 0.74, "O6": -1.27, "C7": -0.14, "C9": 0.34, "C10": 0.04, "O14": -1.28, "Si15": 0.59, "I16": -0.32}, "work_function_eV": {"clean": 4.79, "with_it": 4.11}, "d_band_centre_of_the_bonded_atoms_when_clean_eV": -1.12, "largest_move_of_a_slab_atom_Å": 0.21, "wavenumbers_cm-1": "22 42 69 89 100 124 147 169 182 190 200 233 246 255 295 320 348 391 454 485 532 562 609 702 762 848 970 982 998 1011 1085 1216 1262 1333 1347 1375 1403 1415 1418 1427 1468 2916 2917 2952 2987 2993 3023 3053", "structure_Å": "C1 0.00 0.00 3.55; H2 -0.91 -0.56 3.30; H3 -0.23 0.65 4.41; H4 0.81 -0.68 3.83; C5 0.39 0.88 2.42; O6 -0.53 1.54 1.81; C7 1.76 1.19 2.05; H8 2.00 2.24 2.28; C9 2.88 0.32 1.96; C10 4.18 0.69 2.62; H11 4.36 1.78 2.58; H12 5.04 0.18 2.16; H13 4.13 0.39 3.68; O14 2.73 -1.08 1.85; Si15 0.90 -2.52 1.29; I16 2.23 -4.49 2.61; Si(s) -0.05 2.11 0.10; Co(s) 2.20 1.06 0.09; Si(s) 3.20 -1.16 0.11; Co(s) 1.58 -2.64 -0.85; Si(s) -0.09 -4.31 -0.11; Co(s) -0.91 -2.07 0.01; Co(s) 2.09 -5.12 0.03"}}, "doubts": ["Some of these results are doubtful; see the notes after them."], "notes_on_the_results": {"doubts": ["On a rigid slab the saddle has no imaginary mode, so its lowest one is left out of the rates."]}, "run_times": ["a search for a fragment's poses with the learned potential PET-MAD (112 atoms): 1,088 s on 16 vCPUs (AMD EPYC).", "a search for a step's saddles with the learned potential PET-MAD (112 atoms): 749 s on 16 vCPUs (AMD EPYC).", "rev-vdW-DF2 search for a saddle and its ends in our DFT code, with the learned potential PET-MAD choosing the steps, 2 runs (112 atoms): 209 to 893 s each on 16 vCPUs (AMD EPYC).", "rev-vdW-DF2 relaxation of a slab in our DFT code (96 atoms): 26 s on 16 vCPUs (AMD EPYC).", "rev-vdW-DF2 single point on a slab in our DFT code, with a search for lower electronic states, 3 runs (96 to 112 atoms): 18 to 449 s each on 16 vCPUs (AMD EPYC).", "r²SCAN+rVV10 single point on a slab in our DFT code, with a search for lower electronic states, 2 runs (96 to 112 atoms): 173 to 267 s each on 16 vCPUs (AMD EPYC, Intel Xeon).", "optB88-vdW single point on a slab in our DFT code, with a search for lower electronic states, 2 runs (96 to 112 atoms): 42 to 53 s each on 16 vCPUs (AMD EPYC).", "RPBE single point on a slab in our DFT code, with a search for lower electronic states, 2 runs (96 to 112 atoms): 36 to 74 s each on 16 vCPUs (AMD EPYC).", "searches for saddles and their ends with a learned potential, and not DFT (112 atoms): 38 s on one shared H100.", "rev-vdW-DF2 force constants of an adsorbate by finite differences in our DFT code, 3 runs (112 atoms): 468 to 825 s each on 16 vCPUs (AMD EPYC, Intel Xeon)."]}